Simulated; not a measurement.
{"formula": "Cu2ZnSnSe4", "space_group": "I-4", "property": "Raman spectrum", "method": {"name": "harmonic modes at Γ, from force constants, Born charges and Raman tensors by perturbation theory in r²SCAN, with Placzek's formula for a powder's areas at 532 nm and 300 K, off resonance", "program": "The DFT code, with our own scripts for the modes, their symmetries and their areas", "known_error": "In our tests on 40 insulators, half of 110 measured Raman lines were met within 1.4%, and nine in ten within 7%."}, "notes": ["Strongest means of largest area. Widths aren't calculated, and a narrow line may stand taller.", "Stability away from Γ wasn't calculated.", "The remaining notes are on the crystal's structure and ground state.", "r²SCAN puts Cu's and Ag's filled d levels too high, so such a compound's gap is typically 0.6 to 1.1 eV too narrow, and can close."], "caution": "Some of these results are doubtful; see the notes after them.", "structure": {"cell": {"a": 5.7, "c": 11.378}, "sites": [["Cu", "2a", 0, 0, 0], ["Cu", "2c", 0, 0.5, 0.25], ["Zn", "2b", 0, 0, 0.5], ["Sn", "2d", 0, 0.5, 0.75], ["Se", "8g", 0.2333, 0.259, 0.1201]], "relaxed_in": "r²SCAN", "starting_structure": "a calculated one from the Materials Project"}, "values": {"lines_allowed_by_symmetry": 15, "strongest_line_cm-1": null, "strongest_line_percent_of_area": null, "strongest_line_efficiency_1e-9_per_cm_per_sr": null, "total_efficiency_1e-9_per_cm_per_sr": null, "lines": [{"frequency_cm-1": 61, "symmetry": "E", "area_percent_of_strongest": null, "kinetic_energy_and_motion": "Cu 48%, Se 36%"}, {"frequency_cm-1": 74, "symmetry": "B", "area_percent_of_strongest": null, "kinetic_energy_and_motion": "Cu 40%, Se 28%, Zn 24%"}, {"frequency_cm-1": 81, "symmetry": "E", "area_percent_of_strongest": null, "kinetic_energy_and_motion": "Se 35%, Sn 26%, Cu 20%"}, {"frequency_cm-1": 157, "symmetry": "B", "area_percent_of_strongest": null, "kinetic_energy_and_motion": "Cu 55%, Zn 25%; stretches Cu–Se"}, {"frequency_cm-1": 172, "symmetry": "A", "area_percent_of_strongest": null, "kinetic_energy_and_motion": "Se 100%"}, {"frequency_cm-1": 173, "symmetry": "A", "area_percent_of_strongest": null, "kinetic_energy_and_motion": "Se 100%"}, {"frequency_cm-1": 179, "symmetry": "B", "area_percent_of_strongest": null, "kinetic_energy_and_motion": "Se 52%, Cu 38%; stretches Cu–Se"}, {"frequency_cm-1": 183, "symmetry": "E", "area_percent_of_strongest": null, "kinetic_energy_and_motion": "Se 59%, Cu 36%; stretches Cu–Se"}, {"frequency_cm-1": 189, "symmetry": "A", "area_percent_of_strongest": null, "kinetic_energy_and_motion": "Se 100%"}, {"frequency_cm-1": 225, "symmetry": "B", "area_percent_of_strongest": null, "kinetic_energy_and_motion": "Se 61%, Sn 38%"}], "other_lines_cm-1": [84, 143, 204, 209, 218], "optical_modes_by_where_symmetry_allows_them": {"Raman": "3A", "Raman and infrared": "6B + 6E"}, "mean_electronic_permittivity": null}, "ground_state": {"method": "r²SCAN", "program": "dft", "energy_above_hull_meV_per_atom": 6, "magnetic_order": "none"}, "notes_on_the_results": {"notes": ["Of the 15 lines, 10 are described in full.", "In r²SCAN the crystal has almost no gap, so any laser would be in resonance.", "In r²SCAN the gap is only 0.08 eV, which is too small for us to rely on the response to a field.", "The response to a field didn't converge with the k-points.", "The DFT code puts the error of ε∞ at 26.", "In r²SCAN the least direct gap is only 0.08 eV, which is too small for us to rely on a response of third order.", "The program's own bound on the numerical error of the Raman tensors, in r²SCAN, stayed over a quarter of their largest entry on the meshes that were tried. That happens where the bands are light and the gap is narrow, and here the gap on the k-mesh is about 0.1 eV. So the lines' areas, the permittivity and any longitudinal frequency are unsettled, and nothing that rests on them counts as a value.", "By the unsettled areas, the line of largest area, at 172 cm⁻¹ and of symmetry A, has an efficiency of 119578 × 10⁻⁹ per cm and steradian, and 30% of the area of all the transverse lines. Together, they have 402990 in the same unit.", "The line at 189 cm⁻¹ is 81% as strong as the strongest, so a small error could make them change places.", "The Raman tensors hadn't settled with the k-points and the real-space grids. The DFT code bounds their error by 419% of the largest entry, and a strength goes as their square.", "With a least direct gap of only 0.08 eV in r²SCAN, the Raman strengths are rough, and in our test a gap of 1.2 eV gave ZnO the wrong strongest line. They grow fast as a gap narrows, so any error in the gap shows in them, and a laser of 2.33 eV that is near the real gap, or above it, gives other strengths, by resonance.", "Polar modes are given at their transverse frequencies, with only the Raman area that is scattered near those. Their longitudinal and oblique waves scatter at other frequencies, up to 231 cm⁻¹, and are left out of the lines, the total and the shares.", "Spin–orbit coupling, which this spectrum leaves out, closes the crystal's calculated gap, and if it closes the real one these values don't hold."]}, "run_times": {"this_property": ["r²SCAN DFPT Γ-point phonons with their ground state (8 atoms, 432 k-points): 14 min on 16 vCPUs (AMD EPYC).", "r²SCAN DFPT Γ-point phonons, permittivity and Born charges with their ground state (8 atoms, 200 k-points, 800-point k-mesh for the field's response in a reduced basis): 24 min on 16 vCPUs (AMD EPYC).", "r²SCAN DFPT permittivity and Born charges with their ground state (8 atoms, 864 k-points, 2,304-point k-mesh for the field's response in a reduced basis): 8.6 min on 32 vCPUs (AMD EPYC).", "r²SCAN DFPT Raman tensors and χ⁽²⁾ with their ground state, 2 runs (8 atoms, 8×8×8 k-mesh for the field's response in a reduced basis): 13 min (6×6×6 k-mesh) and 24 min (4×4×4 k-mesh) on 16 vCPUs.", "Together these used 25 vCPU-hours."]}}